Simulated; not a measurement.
{"formula": "YCo2CmO6", "space_group": "Pmc2_1", "property": "band gap", "method": {"name": "HSE06, without phonons or spin–orbit coupling, but for the values that name the coupling", "program": "dft", "known_error": "We have no test on such magnets, and in our tests on four magnetic dioxides of actinides HSE06 missed the measured gap by 0.3 eV on average."}, "notes": ["If this gap lies between the filled and the empty d levels of Co, HSE06 may overstate it, since in pyrite it sets such levels over 1 eV farther apart than GW does (Zhang and Jiang, 2021, Front. Chem. 9, 747972).", "HSE06's band edges were sought on its k-mesh, at points where the ground state's bands lie at or near their edges, and where its own levels pointed to a narrower gap. So a place that symmetry doesn't fix is usually taken from those bands, and is only rough.", "That is with the moments along c, and is only an estimate, since a magnet's band edges may be other states in the two methods.", "Coordinates of k are in the reciprocal axes of the conventional cell.", "The remaining notes are on the crystal's structure and ground state.", "Nearly all the compounds of Cm from which the hull is built are copies of like elements' compounds, so a missing competing phase is likelier than usual.", "r²SCAN+U can choose the wrong magnetic order, or give one to a crystal that really has none."], "structure": {"cell": {"a": 7.485, "b": 5.241, "c": 5.417}, "sites": [["Y", "2a", 0, 0.2348, 0], ["Co", "4c", 0.2455, 0.2512, 0.4381], ["Cm", "2b", 0.5, 0.2629, 0.8829], ["O", "2a", 0, 0.3449, 0.4108], ["O", "2b", 0.5, 0.1706, 0.4531], ["O", "4c", 0.1973, 0.0474, 0.7319], ["O", "4c", 0.2886, 0.4506, 0.1425]], "relaxed_in": "r²SCAN+U (U = 2.3 eV on Co)", "starting_structure": "a guess, made by putting other elements into another crystal's structure, with its cell estimated from like compounds, by learned potentials and a fit to DFT's volumes"}, "values": {"band_gap_eV": 2.62, "gap_type": "indirect", "valence_top_at": "near k = (0.46, 0.06, 0.29)", "conduction_bottom_at": "Γ", "least_direct_gap_eV": 2.71, "least_direct_gap_at": "Γ", "band_gap_with_spin_orbit_eV": 2.12, "sizes_of_the_largest_moments_within_atomic_spheres_μB": {"Cm": 6.38}}, "ground_state": {"method": "r²SCAN+U", "program": "dft", "energy_above_hull_meV_per_atom": 28, "band_gap_eV": 1.25, "band_gap_with_spin_orbit_eV": 0.75, "magnetic_order": "antiferromagnetic"}, "notes_on_the_results": {"notes": ["The gap with spin–orbit coupling is HSE06's, less the 0.50 eV that the coupling takes from the gap in r²SCAN+U on this structure."]}, "run_times": {"this_property": ["HSE06 single point with band energies (20 atoms, 32 k-points, bands at 5 k-points, spin-polarised): 47 min on 16 vCPUs (Intel Xeon)."]}}